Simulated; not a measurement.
{"material": "amorphous SiO₂/largely crystalline HfO₂ with an oxide layer of 50% Ce and 50% Nb", "family": "dipole layers between amorphous silica and largely crystalline hafnia", "design": {"dopant": "Nb", "codopant": "Ce", "share": 50}, "added_cations_1e14_per_cm2": {"Ce": 3.63, "Nb": 3.63}, "method": "Learned potentials made this structure. NEP89 quenched the two films, and PET-MAD relaxed them, and then, with every mass set to 25 u, melted the middle of the stack at 5000 K, held it at 3200 K for 4.5 ps, cooled it to 1400 K in 9 ps and then to 100 K, and relaxed it. r²SCAN at 500 eV (PAW, Γ point, dipole correction) then relaxed it for up to 12 steps, towards 0.12 eV/Å. Atoms tagged 0 stayed where the potentials put them, and those tagged 2 moved as one body. The undoped stacks' and crystalline oxides' values were calculated beforehand in the DFT code, with the same PAW files. A threshold shift is the vacuum step of a blank, which is the same stack with a layer of HfO₂, less this stack's.", "check_against_measurements": "This method missed its check: for six elements, differences between mean shifts were 0.32 V off, where 0.25 was allowed and predicting no change gives 0.44. That supports a large change's direction, and not its size. The other quantities are unchecked. No measured shift was compared for Ce. No measured shift was compared for Nb.", "limits": "There is no silicon channel, gate metal or fixed charge, and the layer was put at the interface by hand. The potentials have no explicit long-range electrostatics. PET-MAD's energies favour large dipoles more than r²SCAN's do, so it probably exaggerates differences between layers. The slab's free faces can set its gap. The melt's height is fixed by an assumed volume for each oxide, which the added thickness mostly repeats.", "note": "This is one small glass. Its step scatters from glass to glass by 0.6 to 1.2 V, depending on the layer, so only the mean of many is a prediction. A state's shares are as the DFT code divides it among the atoms, and another division would give other shares.", "zero_of_the_shifts": "The blank only adds HfO₂ to HfO₂, which should shift nothing, yet its vacuum step lies 0.26 ± 0.05 V from that of the stack with no layer, for an unknown cause. So the zero of these shifts is unsure by about that much, and those from the blank were mostly more negative than the measured ones.", "threshold_shift_of_all_cells_V": {"mean": -0.477, "standard_error": 0.052, "cells": 123, "mean_from_the_stack_with_no_layer": -0.204}, "r2SCAN": {"vacuum_step_hafnia_less_silica_eV": -1.433, "slab_gap_eV": 1.46, "highest_filled_state_shares": {"O": 0.95, "Si": 0.0, "Hf": 0.05, "Nb": 0.0, "Ce": 0.0}, "lowest_empty_state_shares": {"O": 0.04, "Si": 0.0, "Hf": 0.0, "Nb": 0.0, "Ce": 0.96}, "threshold_shift_V": -0.244, "largest_force_left_eV_per_angstrom": 0.194, "dopants": {"Ce": {"effective_coordination_number": 4.19, "oxygen_bond_angstrom": 2.184, "share_of_its_oxygens_on_Si": 0.37, "share_of_its_oxygens_on_Hf": 0.53}, "Nb": {"effective_coordination_number": 4.87, "oxygen_bond_angstrom": 1.936, "share_of_its_oxygens_on_Si": 0.23, "share_of_its_oxygens_on_Hf": 0.64}}, "Si_O_Si_bridges": 41, "oxygens_on_one_Si": 14, "O_O_bonds": 0}, "structure_from_the_learned_potentials": {"cell_angstrom": [10.5, 10.5, 30.0], "elements": "O O O O Si O O Si Si Si O O Si O O O O Si Si O O O O O Si Si O Si O O O O O Si Si Si O Si Si Si Si O O O O O O Si O O O O O O O O O O Si Si Si O O Si O O Si O O O Si O O O Hf O O Hf O O O Hf O O Hf O Hf Hf O O O O Hf Hf Hf O O O Hf Hf O O O O O O O Hf Hf Hf Hf O O Hf Hf O O O O Hf O O Hf Hf O Hf O Hf O O O Hf O O O O O O Hf O O O O O O Nb Ce Ce O Ce O Nb O Nb O O O O O O Ce O O O O O O Nb O O", "tags": "01001011111001110110111010011010100000000111001001101010000100000110111021211212122221222112111221122222221111111222111112112112121212122222121111111111111111111111111111", "positions_angstrom": [[6.782, 2.084, 7.712], [10.119, 8.444, 10.599], [2.41, 1.189, 8.51], [6.141, 0.869, 5.473], [1.778, 5.442, 12.383], [6.708, 7.78, 6.741], [9.869, 9.919, 12.722], [0.448, 9.473, 11.606], [10.337, 5.006, 10.029], [6.63, 8.513, 12.16], [9.673, 9.386, 20.245], [4.824, 8.987, 5.594], [7.979, 6.825, 7.159], [7.566, 0.027, 14.637], [4.738, 6.062, 10.15], [1.192, 5.389, 10.866], [10.348, 5.186, 8.395], [2.365, 0.37, 9.937], [8.843, 7.553, 10.093], [9.706, 1.882, 8.115], [1.004, 0.342, 10.836], [5.217, 7.72, 12.127], [9.172, 6.026, 10.554], [5.014, 4.557, 7.91], [4.738, 2.105, 10.713], [10.426, 5.354, 6.779], [1.465, 5.712, 6.327], [8.9, 2.528, 11.164], [2.337, 9.321, 9.404], [2.702, 5.34, 8.605], [10.051, 3.496, 10.542], [10.083, 3.88, 6.223], [7.524, 3.434, 10.928], [9.359, 0.531, 8.949], [7.016, 2.098, 6.1], [4.957, 0.007, 6.201], [5.346, 5.989, 5.651], [6.513, 0.741, 8.57], [1.21, 9.049, 8.233], [5.143, 7.518, 6.261], [9.977, 2.309, 6.569], [7.532, 8.059, 10.901], [8.885, 8.489, 15.5], [8.662, 2.358, 12.771], [9.336, 6.486, 6.284], [7.905, 10.429, 8.588], [3.531, 1.01, 10.843], [2.366, 6.455, 7.478], [0.948, 1.643, 6.234], [5.335, 2.404, 12.2], [5.91, 1.304, 9.939], [7.331, 5.355, 7.348], [0.86, 6.383, 13.34], [8.602, 1.874, 5.76], [4.141, 3.49, 10.074], [1.222, 7.476, 8.023], [6.362, 3.542, 5.7], [3.753, 7.246, 7.124], [2.174, 0.802, 6.914], [4.738, 6.234, 11.762], [5.979, 4.816, 6.629], [10.334, 9.829, 8.508], [5.356, 10.391, 7.799], [4.13, 4.898, 9.226], [1.809, 9.721, 6.886], [3.253, 6.1, 12.353], [1.7, 3.151, 14.447], [3.577, 0.885, 6.093], [9.066, 1.089, 10.447], [1.933, 3.981, 13.066], [7.416, 8.949, 14.957], [8.545, 7.534, 8.479], [7.521, 5.566, 22.701], [9.132, 1.896, 20.754], [2.269, 6.685, 22.997], [3.083, 2.751, 15.212], [0.93, 1.787, 14.062], [9.271, 1.433, 22.998], [0.108, 3.921, 18.668], [7.519, 8.092, 22.508], [5.685, 1.597, 20.979], [4.019, 4.101, 24.097], [4.011, 2.844, 22.514], [5.77, 8.057, 24.46], [2.269, 1.436, 22.999], [9.687, 6.17, 16.307], [5.771, 6.683, 22.992], [4.019, 9.35, 24.095], [2.272, 5.251, 24.527], [3.801, 10.283, 14.024], [9.421, 6.742, 20.914], [0.516, 8.091, 22.511], [7.593, 6.441, 20.182], [2.5, 8.809, 14.099], [3.777, 1.853, 16.861], [5.773, 5.249, 24.521], [0.518, 2.842, 22.516], [5.594, 6.744, 20.8], [6.354, 4.036, 16.206], [5.771, 1.434, 22.997], [9.27, 2.806, 24.469], [2.267, 8.058, 24.467], [5.77, 10.498, 24.524], [2.271, 10.5, 24.525], [4.019, 0.319, 22.705], [7.519, 2.841, 22.513], [6.412, 3.002, 14.471], [9.324, 7.892, 17.469], [7.244, 2.77, 20.358], [0.808, 2.878, 20.289], [3.964, 2.375, 20.143], [5.756, 5.146, 12.395], [7.78, 7.099, 18.392], [0.52, 9.347, 24.096], [7.52, 9.346, 24.094], [9.271, 10.496, 24.525], [2.258, 1.532, 20.934], [8.158, 4.014, 16.928], [7.832, 4.567, 19.883], [9.1, 0.342, 19.128], [6.18, 8.697, 15.941], [7.52, 0.317, 22.707], [3.886, 5.566, 20.1], [4.747, 7.286, 16.68], [9.269, 8.055, 24.463], [0.578, 7.936, 20.342], [2.384, 6.854, 20.855], [7.522, 4.1, 24.094], [3.359, 7.534, 15.368], [9.269, 5.249, 24.523], [4.047, 6.306, 18.327], [0.52, 4.098, 24.1], [7.948, 9.704, 17.783], [5.769, 2.809, 24.465], [2.517, 2.089, 18.41], [0.52, 0.315, 22.706], [0.522, 5.564, 22.707], [2.269, 2.808, 24.47], [9.272, 6.682, 22.994], [4.011, 8.094, 22.511], [6.305, 9.568, 19.993], [4.019, 5.568, 22.706], [5.198, 3.978, 20.126], [4.997, 3.343, 17.382], [2.524, 4.031, 20.255], [7.028, 3.783, 12.756], [9.941, 0.446, 14.577], [9.5, 6.517, 14.297], [0.887, 9.418, 14.94], [4.495, 9.054, 20.337], [2.166, 9.355, 19.589], [1.646, 0.093, 18.268], [9.932, 1.988, 16.581], [10.012, 3.764, 16.915], [8.195, 4.963, 13.615], [0.351, 1.311, 19.107], [4.872, 8.869, 18.062], [0.306, 7.251, 18.56], [5.872, 5.862, 15.918], [0.747, 4.086, 15.423], [5.527, 0.826, 13.838], [7.392, 8.037, 13.566], [5.534, 0.838, 16.378], [4.596, 0.81, 18.835], [6.28, 10.061, 12.272], [0.007, 9.831, 17.677], [2.696, 0.051, 16.776], [6.124, 10.328, 17.9], [7.309, 1.422, 18.816], [1.749, 8.769, 12.25]]}, "structure_after_r2SCAN": {"cell_angstrom": [10.5, 10.5, 30.0], "elements": "O O O O Si O O Si Si Si O O Si O O O O Si Si O O O O O Si Si O Si O O O O O Si Si Si O Si Si Si Si O O O O O O Si O O O O O O O O O O Si Si Si O O Si O O Si O O O Si O O O Hf O O Hf O O O Hf O O Hf O Hf Hf O O O O Hf Hf Hf O O O Hf Hf O O O O O O O Hf Hf Hf Hf O O Hf Hf O O O O Hf O O Hf Hf O Hf O Hf O O O Hf O O O O O O Hf O O O O O O Nb Ce Ce O Ce O Nb O Nb O O O O O O Ce O O O O O O Nb O O", "tags": "01001011111001110110111010011010100000000111001001101010000100000110111021211212122221222112111221122222221111111222111112112112121212122222121111111111111111111111111111", "positions_angstrom": [[6.782, 2.084, 7.712], [10.016, 8.512, 10.622], [2.41, 1.189, 8.51], [6.141, 0.869, 5.473], [1.698, 5.536, 12.342], [6.708, 7.78, 6.741], [9.781, 10.038, 12.716], [0.345, 9.558, 11.604], [10.279, 5.037, 10.021], [6.594, 8.5, 12.097], [9.363, 9.32, 20.093], [4.824, 8.987, 5.594], [7.979, 6.825, 7.159], [7.491, -0.052, 14.667], [4.717, 6.071, 10.15], [1.137, 5.453, 10.827], [10.348, 5.186, 8.395], [2.332, 0.377, 9.933], [8.789, 7.584, 10.084], [9.706, 1.882, 8.115], [0.942, 0.384, 10.791], [5.176, 7.723, 12.135], [9.123, 6.062, 10.555], [5.014, 4.557, 7.91], [4.708, 2.094, 10.701], [10.426, 5.354, 6.779], [1.465, 5.712, 6.327], [8.79, 2.572, 11.14], [2.32, 9.325, 9.418], [2.702, 5.34, 8.605], [9.965, 3.549, 10.58], [10.083, 3.88, 6.223], [7.423, 3.493, 10.912], [9.359, 0.531, 8.949], [7.016, 2.098, 6.1], [4.957, 0.007, 6.201], [5.346, 5.989, 5.651], [6.513, 0.741, 8.57], [1.21, 9.049, 8.233], [5.143, 7.518, 6.261], [9.977, 2.309, 6.569], [7.419, 8.075, 10.788], [8.713, 8.33, 15.53], [8.496, 2.378, 12.746], [9.336, 6.486, 6.284], [7.905, 10.429, 8.588], [3.496, 1.006, 10.85], [2.366, 6.455, 7.478], [0.948, 1.643, 6.234], [5.293, 2.372, 12.202], [5.888, 1.299, 9.934], [7.331, 5.355, 7.348], [0.771, 6.488, 13.29], [8.602, 1.874, 5.76], [4.126, 3.489, 10.077], [1.222, 7.476, 8.023], [6.362, 3.542, 5.7], [3.753, 7.246, 7.124], [2.174, 0.802, 6.914], [4.678, 6.249, 11.757], [5.979, 4.816, 6.629], [10.334, 9.829, 8.508], [5.356, 10.391, 7.799], [4.13, 4.898, 9.226], [1.809, 9.721, 6.886], [3.182, 6.161, 12.328], [1.374, 3.297, 14.404], [3.577, 0.885, 6.093], [9.006, 1.138, 10.429], [1.785, 4.085, 13.046], [7.322, 8.846, 14.858], [8.545, 7.534, 8.479], [7.252, 5.566, 22.659], [8.842, 1.855, 20.719], [2.0, 6.685, 22.955], [2.658, 2.935, 15.327], [0.683, 1.912, 13.967], [9.002, 1.434, 22.956], [-0.134, 3.97, 18.654], [7.25, 8.092, 22.466], [5.431, 1.604, 20.938], [3.75, 4.102, 24.055], [3.742, 2.845, 22.472], [5.501, 8.058, 24.418], [2.0, 1.437, 22.957], [9.372, 6.047, 16.461], [5.502, 6.684, 22.95], [3.75, 9.351, 24.053], [2.003, 5.251, 24.485], [3.644, 10.325, 14.067], [9.184, 6.728, 20.87], [0.248, 8.092, 22.469], [7.336, 6.442, 20.201], [2.348, 8.826, 14.089], [3.468, 1.926, 16.829], [5.504, 5.25, 24.479], [0.249, 2.843, 22.474], [5.331, 6.708, 20.793], [6.128, 3.985, 16.202], [5.502, 1.434, 22.955], [9.002, 2.807, 24.427], [1.998, 8.059, 24.425], [5.501, 10.498, 24.482], [2.002, 10.5, 24.483], [3.75, 0.32, 22.663], [7.25, 2.842, 22.471], [6.244, 2.957, 14.475], [9.024, 7.917, 17.519], [6.975, 2.784, 20.347], [0.555, 2.88, 20.252], [3.698, 2.35, 20.143], [5.642, 5.133, 12.418], [7.472, 7.124, 18.417], [0.251, 9.347, 24.054], [7.252, 9.347, 24.052], [9.002, 10.497, 24.483], [1.976, 1.521, 20.888], [7.87, 3.881, 17.069], [7.569, 4.58, 19.892], [8.812, 0.356, 19.078], [5.953, 8.566, 15.623], [7.252, 0.317, 22.665], [3.644, 5.512, 20.093], [4.579, 7.315, 16.596], [9.0, 8.056, 24.421], [0.318, 7.915, 20.293], [2.149, 6.876, 20.795], [7.253, 4.1, 24.052], [3.143, 7.491, 15.347], [9.0, 5.25, 24.481], [3.894, 6.552, 18.455], [0.252, 4.099, 24.058], [7.627, 9.718, 17.739], [5.5, 2.81, 24.423], [2.213, 2.105, 18.392], [0.252, 0.316, 22.664], [0.253, 5.564, 22.665], [2.0, 2.809, 24.428], [9.003, 6.683, 22.952], [3.742, 8.094, 22.469], [5.88, 9.562, 19.912], [3.75, 5.568, 22.664], [4.944, 3.964, 20.067], [4.685, 3.408, 17.332], [2.262, 4.032, 20.224], [6.9, 3.748, 12.757], [9.816, 0.484, 14.612], [9.475, 6.342, 14.392], [0.73, 9.387, 14.92], [4.128, 8.754, 20.09], [1.87, 9.36, 19.496], [1.339, 0.141, 18.201], [9.838, 2.113, 16.473], [9.726, 3.876, 16.925], [8.048, 4.935, 13.707], [0.049, 1.332, 19.066], [4.607, 8.99, 17.836], [0.086, 7.285, 18.494], [5.667, 5.807, 15.953], [0.312, 4.288, 15.224], [5.456, 0.751, 13.849], [7.447, 8.014, 13.432], [5.271, 0.896, 16.313], [4.332, 0.922, 18.75], [6.229, 10.043, 12.274], [-0.314, 9.907, 17.57], [2.374, 0.135, 16.706], [5.841, 10.461, 17.897], [7.039, 1.461, 18.773], [1.644, 8.847, 12.239]]}, "run_times": ["melt and quench of 2 cells with the learned potential PET-MAD, 64 runs (170 atoms): 2,594 to 6,460 s each on 4 vCPUs (AMD EPYC, Intel Xeon).", "r²SCAN relaxation, 128 runs (170 atoms): 470 to 13,228 s each on 16 vCPUs (AMD EPYC, Intel Xeon).", "HSE06 single point, 4 runs (170 atoms): 803 to 1,091 s each on 16 vCPUs (AMD EPYC)."]}